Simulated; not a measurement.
{"formula": "CuAlS2", "space_group": "I-42d", "property": "point defect", "of": {"defect": "interstitial H"}, "method": {"name": "HSE06 supercell at one k-point, with the atoms held where r²SCAN left them after a search in PBEsol, and corrected for its size", "program": "VASP 6.6.1, with our DFT code for the band gap and the permittivities, and pydefect 0.10.1 for the correction", "known_error": "Hydrogen's levels were 0.09 eV from measured ones on average in eight semiconductors, though in wide gaps it came out deep where a shallow state is also seen."}, "notes": ["Charges from +1 to −1 were calculated, in a supercell of 48 atoms whose images lie 9.9 Å apart. There, at one mean-value k-point, away from Γ, VASP relaxed eleven defect structures with PBEsol, and then, with r²SCAN, the best at each charge that the defect held. A relaxation stops, often at its first step in the second functional, once it is predicted to gain under 4 meV more in the first or 8 meV in the second, and that gain is counted. One that runs out of steps may have up to 50 meV left. The size correction (after Kumagai and Oba) uses a static permittivity of 7.8 to 8.1 by axis.", "Only its likeliest places were calculated, so a lower one may have been missed. Only the nearest neighbours are listed, so longer bonds may be left out.", "The remaining notes are on the crystal's structure and ground state.", "r²SCAN puts Cu's and Ag's filled d levels too high, so such a compound's gap is typically 0.6 to 1.1 eV too narrow, and can close."], "caution": "Some of these results are doubtful; see the notes after them.", "values": {"host_band_gap_eV": 3.16, "stable_charges": [1, -1], "transition_levels": [{"charges": "+1/-1", "above_valence_band_eV": 1.3, "below_conduction_band_eV": 1.85}]}, "structure": {"cell": {"a": 5.294, "c": 10.478}, "sites": [["Cu", "4a", 0, 0, 0], ["Al", "4b", 0, 0, 0.5], ["S", "8d", 0.2568, 0.25, 0.125]], "relaxed_in": "r²SCAN", "starting_structure": "a measured one from the Crystallography Open Database"}, "ground_state": {"method": "r²SCAN", "program": "our DFT code", "energy_above_hull_meV_per_atom": 0, "magnetic_order": "none"}, "notes_on_the_results": {"notes": ["VASP then ran HSE06 on four of the defect's structures and on the perfect cell, with the atoms held. Those are the states that were stable in r²SCAN or might become so, and the hybrid hasn't tested any other charge. The valence-band top is the perfect cell's highest level, moved by r²SCAN's step from its k-point to the true top, and the gap of 3.2 eV is HSE06's by our DFT code.", "As the Fermi level rises through the gap, the defect's charge goes from +1 to −1. (+1/−1) lies 1.30 eV above the valence-band top and 1.85 eV below the conduction-band bottom. It takes more than one electron at once (negative U), and there the charge 0 lies 0.28 eV higher.", "Counting from the valence-band top, the study from r²SCAN's energies, in the same gap, has (+1/−1) at 1.31 eV.", "At a charge of +1, it has 1 S at 1.40 Å, and one Cu atom has moved 0.7 Å away from it. At a charge of −1, it has 2 Al at 1.72 Å.", "HSE06 often makes so wide a gap too narrow, by a few tenths of an eV or, in the widest, by over 2 eV, so levels may lie further from one edge or both than is given, and one just inside the true gap may be missed."]}, "run_times": {"this_property": ["Our DFT code, r²SCAN single point (8 atoms, 75 k-points): 2 s on 4 vCPUs (AMD EPYC).", "Our DFT code, HSE06 single point with band energies (8 atoms, 75 k-points, bands at 2 k-points): 17 s on 16 vCPUs (AMD EPYC).", "Our DFT code, r²SCAN single point with band energies (8 atoms, 147 k-points, bands at 4 k-points): 3 s on 4 vCPUs (AMD EPYC).", "Our DFT code, r²SCAN DFPT Γ-point phonons, permittivity and Born charges with their ground state (8 atoms, 5×5×5 k-mesh, 6×6×6 k-mesh for the field's response in a reduced basis): 66 s on 16 vCPUs (AMD EPYC).", "pydefect, finite-size charge corrections, 17 runs: 2 s each on 4 vCPUs (Intel Xeon), summing to 34 s.", "Its runs, timed or not, include those on the perfect crystal, and the semilocal search for the defect's structures."]}}